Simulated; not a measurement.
{"step": "SiCl3CH3* → SiCl2CH3* + Cl*", "face": "Mo(110)", "about": "Part of a network of reactions for the thermal atomic layer deposition of Mo on itself. The slab was cut from the crystal at rev-vdW-DF2's lattice (a = 3.149 Å), and is 6.7 Å thick, with its lowest 50% of atoms held. In rev-vdW-DF2's tests of this slab with Cl, CO and an adatom, a finer k-mesh than the energies' moved an energy of adsorption by up to 0.03 eV (1.5%), a wider cell (where the site was the same) by 0.02 eV (0.8%), and more held layers by 0.02 eV (0.9%), where the percentages are of those energies' mean size. ", "method": "Plane-wave PAW DFT in our DFT code. rev-vdW-DF2 made the structures and vibrations, from starts that learned potentials proposed, and r²SCAN+rVV10, optB88-vdW and RPBE are single points on those structures. optB88-vdW is close kin to rev-vdW-DF2, so their agreement shows little, and RPBE has no dispersion, so it binds large fragments too weakly. A star marks what is adsorbed. Each fragment is alone in its cell on a clean face, where a film that grows is crowded and rough. Energies are electronic, with no zero-point energy unless they say so. The slab is Mo64, with its lowest 32 atoms held, in a cell of 1.12 nm² by 25 Å, with a dipole correction. Its k-mesh is 2×2 shifted for structures and 3×3 for energies, which are extrapolated from a Gaussian smearing of 0.2 eV. Each energy had a search for lower electronic states. rev-vdW-DF2's also tested for a magnet, and the other methods have spin only where it found one. Wavenumbers are with the slab held still, so by the reduced mass the stretch of a bond to one of its atoms is too low, by up to about half where that atom is much the lighter. Reactants and products are each at their lowest found, and apart, from runs that aren't among those timed here. For a metal complex that any cycle doses, a whole silane, H2, O2, O3 and N2O, that is only among the forms in which it lands from the gas. Free molecules and solids were relaxed in rev-vdW-DF2 too, in cells and meshes of their own, and each method has one cutoff for them and the slab. Atoms count as bonded within 1.22 times the sum of their covalent radii plus 0.1 Å, and hollows of different stacking aren't told apart.", "search": "The learned potential PET-MAD began 18 scans and 40 guesses with the bonds half made, and refined the lowest, which it also tried at 24 other places. Another learned potential climbed from 32 copies of the lowest tops. DFT tried 3 of the lowest paths, and a lower one may exist. Moves between sites and conformers are taken to be faster than the step. One calculator jumped between all these structures, which is the likely cause of any warning on its trajectory's energy.", "known_errors": ["Against 15 barriers of small molecules on Ru, Rh, Ir and NiAl, derived from measurements (three are those of functionals that match molecular beams, one of them RPBE), the mean absolute error was 0.41 eV (46% of the mean size) in rev-vdW-DF2, 0.50 (55%) in r²SCAN+rVV10, 0.35 (39%) in optB88-vdW and 0.16 (18%) in RPBE. On average rev-vdW-DF2 put the 7 from the gas 0.56 eV (77%) too low, the 5 splittings on the surface 0.29 eV (31%) too low and the 3 recombinations 0.28 eV (22%) too high. In rev-vdW-DF2, 29 differences between them of over 0.2 eV (0.87 on average) were 58% off, and 86% had the right sign. So rev-vdW-DF2 missed our pass mark (0.2 eV and 25%, with differences under 50% off and 85% right in sign). RPBE met it. Trends between faces are barely tested. No measured case had a halogen, a precursor or a large ligand, or was on Mo or a silicide.", "A random 162 steps were searched again on PET-MAD alone, about three times as hard and from another seed. In rev-vdW-DF2 its top was over 0.1 eV lower (about 14% of a typical barrier) in 24, and that much higher in 11. Only 10 of the lower ones were converged saddles that lead to the products, and those were at most 0.5 eV lower.", "As a test of the program alone, VASP made r²SCAN+rVV10 single points on the same structures for 1099 steps of smaller fragments without spin. Its barriers differed from our DFT code's by a mean 0.004 eV (0.6% of their mean size), and by at most 0.03."], "outcome": "The top is a saddle that was converged on DFT's forces, with a negative curvature along its mode. DFT relaxations from its two sides gave the structures before and after it. Those could stop at 0.05 eV/Å, so either may be a shelf and no true minimum. The saddle's mode hardly changes the reacting Si–Cl distance, so it's mainly another motion, such as a turn, a slide or an approach to the slab.", "top_above_the_reactants_eV": {"rev-vdW-DF2": 0.22, "r²SCAN+rVV10": 0.21, "optB88-vdW": 0.29, "RPBE": 0.44, "range": "0.23 eV, 79% of their mean size (0.08 eV without RPBE)"}, "top_above_the_free_molecule_eV": {"rev-vdW-DF2": -0.47, "r²SCAN+rVV10": -0.59, "optB88-vdW": -0.47, "RPBE": 0.78, "range": "1.37 eV, 237% of their mean size (0.12 eV without RPBE)", "signs": "differ, but only by RPBE's"}, "reaction_energy_eV": {"rev-vdW-DF2": -2.55, "r²SCAN+rVV10": -2.7, "optB88-vdW": -2.46, "RPBE": -2.17, "range": "0.53 eV, 21% of their mean size (0.24 eV without RPBE)", "signs": "agree"}, "rates": {"about": "By transition-state theory, at kT/h over the highest in free energy of the top and the two sides, with no tunnelling, diffusion or count of equivalent paths. Where two fragments meet, a constant is per site, and is to be multiplied by both coverages. The adsorbate's atoms vibrate harmonically on a rigid slab, with imaginary modes and those under 50 cm⁻¹ raised to that, which understates the entropy of what is loosely bound.", "°C": [200, 300, 400], "forward": {"rev-vdW-DF2_zero_point_change_to_the_top_eV": -0.03, "rev-vdW-DF2_prefactor_over_the_top_at_300_°C_per_s": "9.8e+11", "log10_rate_constant_per_s": {"rev-vdW-DF2": [10.0, 10.3, 10.6], "r²SCAN+rVV10": [10.1, 10.4, 10.7], "optB88-vdW": [9.3, 9.7, 10.1], "RPBE": [7.7, 8.4, 9.0], "range": [2.4, 2.0, 1.7], "range_without_RPBE": [0.8, 0.7, 0.6]}}, "backward": {"rev-vdW-DF2_zero_point_change_to_the_top_eV": -0.02, "rev-vdW-DF2_prefactor_over_the_top_at_300_°C_per_s": "3.7e+12", "log10_rate_constant_per_s": {"rev-vdW-DF2": [-16.8, -11.7, -8.1], "r²SCAN+rVV10": [-18.2, -12.8, -9.1], "optB88-vdW": [-16.5, -11.4, -7.9], "RPBE": [-15.0, -10.2, -6.8], "range": [3.2, 2.6, 2.3], "range_without_RPBE": [1.7, 1.4, 1.2]}}, "from_the_gas": {"about": "Of an ideal gas that is trapped at every collision, and then either leaves or takes this step, on 15 sites a nm².", "collisions_per_site_and_s_at_10_Pa": [6600.0, 6000.0, 5500.0], "log10_chance_per_collision": {"rev-vdW-DF2": [-0.1, -0.4, -0.7], "r²SCAN+rVV10": [0.0, -0.1, -0.2], "optB88-vdW": [-0.1, -0.4, -0.7], "RPBE": [-12.8, -11.2, -10.0], "range": [12.8, 11.1, 9.8], "range_without_RPBE": [0.1, 0.3, 0.5]}}}, "in_rev-vdW-DF2": {"apart": {"SiCl3CH3*": "Cl to 1 Mo (×2)", "SiCl2CH3*": "Si to 3 Mo; Cl to 1 Mo (×2)", "Cl*": "Cl to 3 Mo"}, "along_the_path": {"before": {"eV_against_the_top_on_the_structures_mesh": -0.2, "parting_Si5–Cl7_Å": 2.1, "bonded": "Cl to 1 Mo (×2)"}, "top": {"eV_against_the_top_on_the_structures_mesh": 0.0, "parting_Si5–Cl7_Å": 2.12, "bonded": "Cl to 1 Mo (×2)"}, "after": {"eV_against_the_top_on_the_structures_mesh": -1.96, "parting_Si5–Cl7_Å": 3.14, "bonded": "Si to 2 Mo; Cl to 3 Mo; Cl to 1 Mo"}}, "at_the_top": {"bonds_to_the_slab_Å": {"Cl7–Mo(s)": [2.57], "Cl8–Mo(s)": [2.57]}, "own_bonds_Å": {"C1–H2": 1.12, "C1–H3": 1.1, "C1–H4": 1.1, "C1–Si5": 1.86, "Si5–Cl6": 2.11, "Si5–Cl7": 2.12, "Si5–Cl8": 2.12}, "bader_charge_e": -0.31, "bader_charges_e": {"C1": -0.77, "H2": -0.02, "H3": 0.07, "H4": 0.07, "Si5": 2.56, "Cl6": -0.73, "Cl7": -0.74, "Cl8": -0.74}, "work_function_eV": {"clean": 4.84, "with_it": 4.58}, "d_band_centre_of_the_bonded_atoms_when_clean_eV": -0.21, "largest_move_of_a_slab_atom_Å": 0.1, "wavenumbers_cm-1": "80i 39 43 46 73 98 150 152 193 209 231 237 348 439 454 705 726 811 1266 1288 1377 2586 2950 3017", "structure_Å": "C1 0.00 0.00 2.97; H2 0.45 -0.32 1.99; H3 0.80 0.54 3.51; H4 -0.25 -0.93 3.51; Si5 -1.52 1.07 3.03; Cl6 -1.75 1.24 5.11; Cl7 -3.44 0.26 2.65; Cl8 -1.39 3.16 2.64; Mo(s) -3.11 0.24 0.09; Mo(s) -1.26 2.85 0.09"}}, "notes": ["SiCl3CH3* is taken as it lands from the gas, with no full bond from its Si to the slab. A form with one may be much lower, and may be the one in which it lands on another face.", "In RPBE the reactant lies above the free molecule at this structure, so that method's rates here mean little."], "run_times": ["a search for a fragment's poses with the learned potential PET-MAD (72 atoms): 359 s on 16 vCPUs (AMD EPYC).", "a search for a step's saddles with the learned potential PET-MAD (72 atoms): 1,042 s on 16 vCPUs (Intel Xeon).", "rev-vdW-DF2 search for a saddle and its ends in our DFT code, with the learned potential PET-MAD choosing the steps, 2 runs (72 atoms): 716 to 789 s each on 16 vCPUs (Intel Xeon).", "rev-vdW-DF2 relaxation of a slab in our DFT code (64 atoms): 29 s on 16 vCPUs (AMD EPYC).", "rev-vdW-DF2 single point on a slab in our DFT code, with a search for lower electronic states, 3 runs (64 to 72 atoms): 20 to 339 s each on 16 vCPUs (AMD EPYC).", "r²SCAN+rVV10 single point on a slab in our DFT code, with a search for lower electronic states, 2 runs (64 to 72 atoms): 166 to 458 s each on 16 vCPUs (AMD EPYC, Intel Xeon).", "optB88-vdW single point on a slab in our DFT code, with a search for lower electronic states, 2 runs (64 to 72 atoms): 41 to 59 s each on 16 vCPUs (AMD EPYC).", "RPBE single point on a slab in our DFT code, with a search for lower electronic states, 2 runs (64 to 72 atoms): 45 to 47 s each on 16 vCPUs (AMD EPYC).", "searches for saddles and their ends with a learned potential, and not DFT (72 atoms): 15 s on one shared H100.", "rev-vdW-DF2 force constants of an adsorbate by finite differences in our DFT code, 2 runs (72 atoms): 1,159 to 1,243 s each on 16 vCPUs (Intel Xeon)."]}